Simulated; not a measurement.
{"formula": "Na6CoBr6Cl2", "space_group": "R-3m", "property": "refractive index and optical absorption", "method": {"name": "r²SCAN+U+rVV10 by independent particles, moved to HSE06's gap, without excitons, local fields, phonons or spin–orbit coupling", "program": "dft", "known_error": "We have no test on magnets, and in our tests on 54 other crystals with direct gaps over 1.2 eV, it missed the refractive index measured below the gap by 3% on average."}, "notes": ["In a magnet one shift for all transitions is crude, and those within an ion's own shell, which colour many such crystals, are missing.", "The onsets share the error of HSE06's gap. In our tests on 44 magnetic insulators of 3d metals, HSE06 missed the measured gap, mostly an edge of absorption, by 0.7 eV on average, and was usually too wide.", "The remaining notes are on the crystal's structure and ground state.", "In our tests on five chlorides and bromides, the gap in r²SCAN with a U was up to 1.5 eV too narrow.", "r²SCAN+U+rVV10 can choose the wrong magnetic order, or give one to a crystal that really has none.", "With a U, an order of the d orbitals can distort a crystal far more than it really does."], "caution": "Some of these results are doubtful; see the notes after them.", "values": {"refractive_index_at_long_wavelengths": 1.7, "electronic_permittivity": 2.88, "refractive_index_at_589_nm": 1.73, "abbe_number": 35, "onset_of_direct_absorption_at_1_per_μm_eV": 4.41, "onset_above_band_gap_eV": 0.45, "onset_of_direct_absorption_at_10_per_μm_eV": 4.97, "direct_absorption_at_589_nm_per_μm": 0, "efficiency_of_an_ideal_solar_cell_0.5_μm_thick_by_direct_absorption_percent": 0.0}, "structure": {"cell": {"a": 8.14, "c": 19.834}, "sites": [["Na", "9d", 0.5, 0, 0.5], ["Na", "9e", 0.5, 0, 0], ["Co", "3a", 0, 0, 0], ["Br", "18h", 0.1535, 0.8465, 0.0765], ["Cl", "6c", 0, 0, 0.2499]], "relaxed_in": "r²SCAN+U+rVV10 (U = 2.3 eV on Co)", "starting_structure": "a calculated one, made by putting other elements into a structure from the Materials Project or the Crystallography Open Database and relaxing it with the learned potential PET-OMat"}, "ground_state": {"method": "r²SCAN+U+rVV10", "program": "dft", "energy_above_hull_meV_per_atom": 18, "magnetic_order": "antiferromagnetic"}, "notes_on_the_results": {"notes": ["Every transition is moved up by 0.94 eV, which makes the least direct gap 3.96 eV, as in HSE06. That is also its band gap.", "The transition across r²SCAN+U+rVV10's least direct gap is forbidden or nearly so: its Kane energy 2|p|²/m is under 0.01 eV. The first transition at that point whose mean Kane energy is 1 eV or more lies 2.07 eV higher.", "Direct absorption that is under 1 per μm, but can still matter in a thick piece, begins at the least direct gap of 3.96 eV.", "Some polarisation reaches 1 per μm at 4.38 eV, and at 4.48 eV all of them do, a spread of 0.10 eV. By axis, it is first reached at 4.45 eV across c and 4.38 eV along c.", "Up to 11 eV, the mean ε₂, smoothed by 0.1 eV, has peaks of 1.1 at 5.1 eV, 1.2 at 6.9 eV and 5.2 at 9.8 eV.", "The order of its spins splits polarisations that the given structure makes alike, so the spread of the onsets is unsure, and the birefringence may owe something to that order.", "The remaining notes are on the crystal's structure and ground state.", "The crystal's structure is within 0.1 Å of space group Fm-3m.", "The crystal's relaxation began in space group Fm-3m with 15 atoms in the primitive cell, and didn't keep that symmetry.", "The spins lie 8.1 Å or more apart and hardly couple, so they would be paramagnetic at all but the lowest temperatures."]}, "run_times": {"this_property": ["HSE06 single point with band energies (30 atoms, 8 k-points, bands at 6 k-points, spin-polarised): 81 s on 32 vCPUs (Intel Xeon).", "r²SCAN+U+rVV10 single point with independent-particle optics (30 atoms, 64 k-points, 274 bands, k·p interpolation between the k-points, spin-polarised): 99 s on 16 vCPUs (AMD EPYC).", "r²SCAN+U+rVV10 single point with independent-particle optics (30 atoms, 64 k-points, 1 k-point for the optics, 70 empty bands, spin-polarised): 2.5 min on 16 vCPUs (Intel Xeon).", "Together these used 1.8 vCPU-hours."]}}